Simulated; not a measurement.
{"formula": "Mo2Ni3Ir4", "space_group": "C2/m", "property": "Mössbauer parameters", "of": {"nucleus": "193Ir"}, "method": {"name": "r²SCAN", "program": "dft", "known_error": "These runs use the DFT code's usual PAW data, as the ground state did."}, "notes": ["The hyperfine field rests on the calculated magnetic order, leaves out its orbital and dipolar parts, which can be as large, and isn't given as a value. It has hardly been tested at this nucleus, and may be several times off.", "Spin–orbit coupling is left out, which can move the gradients at and beside Ir. In our tests it moved some heavy elements' by next to nothing, and Bi's in Bi₂Se₃ by over half.", "The gradients are those of the magnetic state, whose order, uneven filling of the orbitals or slight distortion can give a site a gradient or an asymmetry that the structure's symmetry forbids."], "caution": "The crystal's structure or ground state is in some doubt; see the notes after the results.", "values": {"sites": {"Ir1": {"isomer_shift_mm_per_s": 0.97, "quadrupole_splitting_mm_per_s": -1.09, "Vzz_1e21_V_per_m2": -6.43, "asymmetry": 0.79, "Vzz_axis": "towards a neighbouring Mo", "contact_hyperfine_field_T": null}, "Ir2": {"isomer_shift_mm_per_s": 0.95, "quadrupole_splitting_mm_per_s": 0.69, "Vzz_1e21_V_per_m2": 4.41, "asymmetry": 0.33, "Vzz_axis": "at 46° to its shortest bond (to Ni)", "contact_hyperfine_field_T": null}}, "mean_isomer_shift_mm_per_s": 0.96}, "structure": {"cell": {"a": 8.41, "b": 3.779, "c": 7.893, "beta": 107.45}, "sites": [["Mo", "4i", 0.3305, 0, 0.7747], ["Ni", "2a", 0, 0, 0], ["Ni", "4i", 0.3316, 0, 0.4466], ["Ir", "4i", 0.0054, 0, 0.3388], ["Ir", "4i", 0.3393, 0, 0.1123]], "relaxed_in": "r²SCAN", "starting_structure": "a calculated one from the Alexandria database"}, "ground_state": {"method": "r²SCAN", "program": "dft", "energy_above_hull_meV_per_atom": 67, "magnetic_order": "ferromagnetic", "kind_of_order_is_decided_in_this_method": false}, "notes_on_the_results": {"notes": ["The parameters are for atoms at rest. Velocities are for the γ ray of 73 keV. The splitting has the sign of eQVzz, for the ground level's tabulated quadrupole moment Q of +751 mb (Stone, IAEA, INDC(NDS)-0833, 2021). A site's number counts its element's sites in the structure's order.", "At Ir1 the calculation gives a contact hyperfine field of +1.0 T, counted as positive along the crystal's net spin moment.", "At Ir2 the calculation gives a contact hyperfine field of +2.6 T, counted as positive along the crystal's net spin moment.", "By Löwdin's projections in the DFT code, Ir1's d orbitals hold 7.92 electrons, and dxy + dx²−y² − (dxz + dyz)/2 − dz² is −0.10, with z along the axis of Vzz; Ir2's d orbitals hold 7.90 electrons, and dxy + dx²−y² − (dxz + dyz)/2 − dz² is −0.06, with z along the axis of Vzz. These counts move charge from anions to cations, so they compare only between sites with like neighbours, and to about 0.03 electron. A positive imbalance makes Vzz more positive, but uneven p orbitals, which aren't counted, often outweigh it.", "The isomer shift is against Ir metal, from the density at the nucleus by a straight line that is fitted to the measured shifts of 7 sites. So few sites make the known error itself unsure, and five of them are complex ions, which we calculated in salts of our own choice.", "The remaining notes are on the crystal's structure and ground state.", "DFT often gives a metal weak moments that the real one lacks, so this one's may not be real.", "We don't give the band gap with spin–orbit coupling, which is in doubt."]}, "run_times": {"this_property": ["r²SCAN single point with electric field gradients (9 atoms, 3,456 k-points, spin-polarised): 2.4 min on 16 vCPUs (Intel Xeon).", "r²SCAN single point with electric field gradients on a coarser k-mesh as a check (9 atoms, 1,600 k-points, spin-polarised): 3.6 min on 16 vCPUs (Intel Xeon).", "r²SCAN single point (9 atoms, 768 k-points, spin-polarised): 1.9 min on 16 vCPUs (AMD EPYC).", "Together these used 2.1 vCPU-hours."]}}